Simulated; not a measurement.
{"formula": "Rb2ZrSiO5", "space_group": "Pnma", "property": "spin–orbit splittings at the band edges", "method": {"name": "r²SCAN with spin–orbit coupling", "program": "dft", "known_error": "In our tests on 11 semiconductors with no atom heavier than tellurium, r²SCAN's split-off energies were typically 5% under the measured ones (in Carrier and Wei, arXiv:cond-mat/0403409), while its gaps are usually too narrow, and its spin splittings have had only one test against measurement (Sakano et al., arXiv:1205.3005)."}, "notes": ["The bands, and so the gap, were made self-consistent with spin–orbit coupling, with no atom moved.", "The crystal has an inversion, which with time reversal keeps every level twofold, so no band's spins are split.", "Coordinates of k are in the reciprocal axes of the conventional cell.", "The remaining notes are on the crystal's structure and ground state.", "The gap in r²SCAN is typically 20 to 30% too narrow, by our tests."], "structure": {"cell": {"a": 12.488, "b": 5.81, "c": 7.189}, "sites": [["Rb", "4c", 0.0816, 0.25, 0.3096], ["Rb", "4c", 0.3066, 0.25, 0.5203], ["Zr", "4c", 0.0664, 0.25, 0.8269], ["Si", "4c", 0.3459, 0.25, 0.0277], ["O", "4a", 0, 0, 0], ["O", "4c", 0.2198, 0.25, 0.9613], ["O", "4c", 0.4273, 0.25, 0.8473], ["O", "8d", 0.1298, 0.5192, 0.6511]], "relaxed_in": "r²SCAN", "starting_structure": "a guess, made by putting other elements into another crystal's structure, and relaxing or resizing it with learned potentials"}, "values": {"r²SCAN_gap_without_the_coupling_eV": 4.24, "r²SCAN_gap_with_the_coupling_eV": 4.24, "valence_top_at": "zone-boundary point k = (0.5, 0, 0.5)", "conduction_bottom_at": "Γ", "valence_spin_splitting_meV": 0, "valence_spin_splitting_coefficient_α_eV_Å": 0, "conduction_spin_splitting_meV": 0, "conduction_spin_splitting_coefficient_α_eV_Å": 0}, "ground_state": {"method": "r²SCAN", "program": "dft", "energy_above_hull_meV_per_atom": 0, "magnetic_order": "none"}, "notes_on_the_results": {"notes": ["Without the coupling, neither edge is a threefold level that lies clear of the other bands, so no split-off energy is given."]}, "run_times": {"this_property": ["r²SCAN+SOC single point with band energies (36 atoms, 16 k-points, with a search for the band edges over many further k-points): 58 s on 16 vCPUs (Intel Xeon)."]}}